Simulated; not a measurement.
{"material": "Ti(0001) on Ti₂N(110) (anti-rutile structure)", "family": "metal films on conducting carbides and nitrides", "design": {"metal": "Ti(0001)", "substrate": "Ti2N(110)"}, "interface": "Ti(0001) on Ti₂N(110) (anti-rutile structure)", "metal_structure": "hcp", "model": "A clean film on a clean face, at 0 K. It is strained to a common cell with at least six of its atoms to a layer, and never to a smaller one or a multiple of that, even where the two lattices match, so it usually meets the face at many different sites. The work of adhesion is the work to part them, or twice the metal's surface energy if that is less. The contact angle follows from it by the Young–Dupré equation.", "method": "r²SCAN+rVV10 with PAW at 450 eV, in the DFT code. The learned potential PET-MAD searched for the face's reconstruction and the film's placing, and DFT relaxed the lowest that it found, with the ceramic's lower half held and the film's outer layers rigid. There is no dipole correction. Each material's crystal and surface energy, and an insulator's band edges, were calculated once beforehand, and aren't among this design's timed runs.", "check_against_measurements": {"summary": "The work of adhesion was compared with published wetting, mostly read at second hand (Samsonov 1980, Xiao 1996, Nicholas 1998, Frage 2002, and others). Nearly all is of liquid drops, whose works were divided by 0.78, the median ratio of the liquids' measured tensions to the calculated surface energies. Only six pairs on these crystals were scored, too few for a verdict. Changes between Ag, Cu, Co and Ni on TiN were 0.89 J/m² off, against 1.68 for predicting none. The one change of substrate was 2.7 J/m² off, against a single doubtful angle for Co on ZrN, so the least change is supported only for a change of metal. On TiN and TiC, Ag, Cu, Co and Sn came out 0.5 to 1.2 J/m² too high. Pairs that reacted in the laboratory or were disputed were left out, though some are allowed here, such as Co on TiC. The angle was not scored, and the height is unchecked. Those six are all on the rock salt structure. Two that were found later, Cu on Mo₂C and Ag on Ti₂SnC, were missed by 0.1 and 0.2 J/m². The second was calculated to wet fully, so its value is just twice silver's surface energy. The other structures are unchecked, as are films of Sb, Bi and compounds.", "properties": {"work of adhesion": {"bar": "missed, with an error in a change of 1.30 J/m² where at most 0.45 was allowed, on 4 independent changes where 8 were needed", "least_change_taken_as_resolved": "1.5 J/m²"}}}, "caution": "Some of these results are doubtful; see the notes after them.", "work_of_adhesion_J_per_m2": 4.4, "work_to_part_J_per_m2": 4.4, "work_to_part_before_sides_relax_J_per_m2": 5.41, "work_to_part_by_PET_MAD_J_per_m2": 4.0, "given_back_as_sides_relax_J_per_m2": {"film": 0.93, "ceramic": 0.07}, "contact_angle_degrees": 34, "metal_surface_energy_J_per_m2": 2.4, "ceramic_surface_energy_mean_of_both_faces_J_per_m2": 2.87, "first_layer_above_highest_ceramic_atom_angstrom": 1.52, "first_layer_to_nearest_ceramic_atom": {"Ti–Ti": {"least_angstrom": 2.73, "mean_angstrom": 2.84, "film_atoms": 12, "film_atoms_near_the_least": 12, "near_means_within_angstrom": 0.35}, "Ti–N": {"least_angstrom": 2.09, "mean_angstrom": 3.12, "film_atoms": 12, "film_atoms_near_the_least": 4, "near_means_within_angstrom": 0.35}}, "in_the_top_angstrom_of_a_cell_of_the_bare_face": "1 Ti", "area_angstrom2": 84.1, "film_principal_strains": [0.0002, -0.0563], "angle_as_laid_between_film_shortest_in_plane_bond_and_face_shortest_repeat_degrees": 24.8, "k_mesh": [4, 3, 1], "crystals": ["Ti₂N is indexed in P42/mnm, with a = 4.925 Å, c = 3.019 Å, as DFT relaxed it. It started from the Crystallography Open Database's entry 1100031, which PET-MAD relaxed first."], "structure_relaxed_by_PET_MAD": {"cell_angstrom": [[-6.965, 3.019, 0.0], [-6.965, -9.056, 0.0], [0.0, 0.0, 29.529]], "elements": ["Ti", "Ti", "Ti", "Ti", "N", "N", "N", "N", "Ti", "Ti", "Ti", "Ti", "Ti", "Ti", "Ti", "Ti", "N", "N", "N", "N", "Ti", "Ti", "Ti", "Ti", "Ti", "Ti", "Ti", "Ti", "Ti", "Ti", "Ti", "Ti", "Ti", "Ti", "Ti", "Ti", "N", "N", "N", "N", "N", "N", "N", "N", "Ti", "Ti", "Ti", "Ti", "Ti", "Ti", "Ti", "Ti", "N", "N", "N", "N", "Ti", "Ti", "Ti", "Ti", "Ti", "Ti", "Ti", "Ti", "N", "N", "N", "N", "Ti", "Ti", "Ti", "Ti", "Ti", "Ti", "Ti", "Ti", "Ti", "Ti", "Ti", "Ti", "Ti", "Ti", "Ti", "Ti", "Ti", "Ti", "Ti", "Ti", "Ti", "Ti", "Ti", "Ti", "Ti", "Ti", "Ti", "Ti", "Ti", "Ti", "Ti", "Ti", "Ti", "Ti", "Ti", "Ti", "Ti", "Ti", "Ti", "Ti", "Ti", "Ti", "Ti", "Ti", "Ti", "Ti", "Ti", "Ti", "Ti", "Ti", "Ti", "Ti"], "positions_angstrom": [[-10.447, -6.04, 5.5], [-10.447, -3.021, 5.5], [-3.482, -0.002, 5.5], [-3.482, -3.021, 5.5], [-10.449, -4.53, 6.791], [-10.449, -1.511, 6.791], [-3.484, 1.507, 6.791], [-3.484, -1.511, 6.791], [-12.555, -4.53, 6.793], [-5.59, -4.53, 6.793], [-5.59, 1.507, 6.793], [-5.59, -1.511, 6.793], [-8.343, -4.53, 6.791], [-8.343, -1.511, 6.791], [-8.343, -7.548, 6.791], [-1.378, -1.511, 6.791], [-6.966, -6.039, 6.722], [-6.966, -3.02, 6.722], [-6.966, 3.017, 6.722], [-6.966, -0.002, 6.722], [-10.448, -6.038, 8.202], [-10.448, -3.02, 8.202], [-3.483, -0.001, 8.202], [-3.483, -3.02, 8.202], [-6.966, -6.037, 8.864], [-6.966, -3.019, 8.864], [-0.001, -0.0, 8.864], [-6.966, -0.0, 8.864], [-9.032, -4.528, 10.272], [-9.032, -1.509, 10.272], [-9.032, -7.546, 10.272], [-2.067, -1.509, 10.272], [-11.863, -4.528, 10.272], [-4.898, -4.528, 10.272], [-4.898, 1.509, 10.272], [-4.898, -1.509, 10.272], [-6.965, -4.528, 10.272], [-6.965, -1.509, 10.272], [-6.965, -7.546, 10.272], [-6.965, 1.509, 10.272], [-10.447, -6.037, 10.272], [-10.447, -3.019, 10.272], [-3.482, 0.0, 10.272], [-3.482, -3.019, 10.272], [-6.964, -6.04, 11.706], [-6.964, -3.019, 11.698], [-6.964, 3.021, 11.708], [-6.964, 0.001, 11.699], [-10.449, -6.037, 12.337], [-10.454, -3.021, 12.332], [-3.476, 0.001, 12.332], [-3.481, -3.02, 12.329], [-10.455, -4.532, 13.748], [-10.452, -1.508, 13.736], [-3.483, 1.513, 13.748], [-3.481, -1.511, 13.735], [-12.534, -4.521, 13.798], [-5.573, -4.529, 13.804], [-5.563, 1.512, 13.785], [-5.56, -1.515, 13.754], [-8.373, -4.527, 13.784], [-8.368, -1.505, 13.766], [-8.369, -7.552, 13.794], [-1.394, -1.509, 13.804], [-6.975, -6.034, 13.826], [-6.97, -3.023, 13.795], [-6.962, 3.018, 13.832], [-6.96, 0.004, 13.798], [-10.454, -6.038, 15.16], [-10.421, -3.008, 15.14], [-3.522, -0.004, 15.137], [-3.482, -3.02, 15.131], [-13.88, -5.974, 15.98], [-11.79, -4.38, 17.086], [-14.006, -3.065, 15.971], [-15.783, -7.576, 17.038], [-11.959, -7.59, 17.084], [-16.122, -4.694, 17.112], [-16.175, -10.545, 17.146], [-13.875, -9.172, 15.91], [-18.594, -7.569, 17.143], [-19.017, -10.532, 17.063], [-15.947, -13.541, 17.055], [-20.923, -8.954, 15.908], [-14.635, -5.76, 19.01], [-11.888, -5.923, 19.372], [-16.092, -3.116, 19.358], [-16.655, -8.011, 19.445], [-13.77, -8.286, 19.016], [-17.709, -5.583, 19.313], [-18.401, -10.235, 19.539], [-15.42, -10.475, 19.542], [-19.602, -7.712, 19.436], [-13.347, -3.343, 18.971], [-17.237, -12.62, 19.305], [-21.174, -9.881, 18.949], [-13.452, -5.163, 21.716], [-10.55, -5.414, 21.716], [-14.613, -2.647, 21.716], [-15.194, -7.427, 21.716], [-12.292, -7.678, 21.716], [-16.354, -4.911, 21.716], [-16.935, -9.691, 21.716], [-14.033, -9.942, 21.716], [-18.096, -7.175, 21.716], [-18.676, -11.955, 21.716], [-15.774, -12.206, 21.716], [-19.837, -9.439, 21.716], [-15.0, -5.834, 24.029], [-12.098, -6.085, 24.029], [-16.161, -3.318, 24.029], [-16.741, -8.098, 24.029], [-13.839, -8.349, 24.029], [-17.902, -5.582, 24.029], [-18.483, -10.361, 24.029], [-15.581, -10.613, 24.029], [-19.643, -7.846, 24.029], [-13.259, -3.57, 24.029], [-17.322, -12.877, 24.029], [-21.385, -10.11, 24.029]]}, "structure_relaxed_by_DFT": {"cell_angstrom": [[-6.965, 3.019, 0.0], [-6.965, -9.056, 0.0], [0.0, 0.0, 29.529]], "elements": ["Ti", "Ti", "Ti", "Ti", "N", "N", "N", "N", "Ti", "Ti", "Ti", "Ti", "Ti", "Ti", "Ti", "Ti", "N", "N", "N", "N", "Ti", "Ti", "Ti", "Ti", "Ti", "Ti", "Ti", "Ti", "Ti", "Ti", "Ti", "Ti", "Ti", "Ti", "Ti", "Ti", "N", "N", "N", "N", "N", "N", "N", "N", "Ti", "Ti", "Ti", "Ti", "Ti", "Ti", "Ti", "Ti", "N", "N", "N", "N", "Ti", "Ti", "Ti", "Ti", "Ti", "Ti", "Ti", "Ti", "N", "N", "N", "N", "Ti", "Ti", "Ti", "Ti", "Ti", "Ti", "Ti", "Ti", "Ti", "Ti", "Ti", "Ti", "Ti", "Ti", "Ti", "Ti", "Ti", "Ti", "Ti", "Ti", "Ti", "Ti", "Ti", "Ti", "Ti", "Ti", "Ti", "Ti", "Ti", "Ti", "Ti", "Ti", "Ti", "Ti", "Ti", "Ti", "Ti", "Ti", "Ti", "Ti", "Ti", "Ti", "Ti", "Ti", "Ti", "Ti", "Ti", "Ti", "Ti", "Ti", "Ti", "Ti"], "positions_angstrom": [[-10.447, -6.04, 5.5], [-10.447, -3.021, 5.5], [-3.482, -0.002, 5.5], [-3.482, -3.021, 5.5], [-10.449, -4.53, 6.791], [-10.449, -1.511, 6.791], [-3.484, 1.507, 6.791], [-3.484, -1.511, 6.791], [-12.555, -4.53, 6.793], [-5.59, -4.53, 6.793], [-5.59, 1.507, 6.793], [-5.59, -1.511, 6.793], [-8.343, -4.53, 6.791], [-8.343, -1.511, 6.791], [-8.343, -7.548, 6.791], [-1.378, -1.511, 6.791], [-6.966, -6.039, 6.722], [-6.966, -3.02, 6.722], [-6.966, 3.017, 6.722], [-6.966, -0.002, 6.722], [-10.448, -6.038, 8.202], [-10.448, -3.02, 8.202], [-3.483, -0.001, 8.202], [-3.483, -3.02, 8.202], [-6.966, -6.037, 8.864], [-6.966, -3.019, 8.864], [-0.001, -0.0, 8.864], [-6.966, -0.0, 8.864], [-9.032, -4.528, 10.272], [-9.032, -1.509, 10.272], [-9.032, -7.546, 10.272], [-2.067, -1.509, 10.272], [-11.863, -4.528, 10.272], [-4.898, -4.528, 10.272], [-4.898, 1.509, 10.272], [-4.898, -1.509, 10.272], [-6.965, -4.528, 10.272], [-6.965, -1.509, 10.272], [-6.965, -7.546, 10.272], [-6.965, 1.509, 10.272], [-10.447, -6.037, 10.272], [-10.447, -3.019, 10.272], [-3.482, 0.0, 10.272], [-3.482, -3.019, 10.272], [-6.968, -6.038, 11.702], [-6.968, -3.02, 11.698], [-6.967, 3.021, 11.702], [-6.966, 0.002, 11.697], [-10.449, -6.036, 12.334], [-10.449, -3.021, 12.331], [-3.481, 0.004, 12.332], [-3.483, -3.017, 12.329], [-10.454, -4.529, 13.728], [-10.459, -1.503, 13.712], [-3.485, 1.513, 13.729], [-3.473, -1.509, 13.716], [-12.532, -4.524, 13.776], [-5.574, -4.53, 13.78], [-5.562, 1.518, 13.765], [-5.557, -1.511, 13.76], [-8.374, -4.53, 13.774], [-8.374, -1.507, 13.775], [-8.372, -7.546, 13.783], [-1.393, -1.502, 13.787], [-6.973, -6.036, 13.806], [-6.971, -3.022, 13.784], [-6.964, 3.023, 13.809], [-6.963, 0.006, 13.779], [-10.46, -6.035, 15.149], [-10.434, -3.005, 15.124], [-3.521, -0.001, 15.131], [-3.482, -3.018, 15.122], [-13.873, -5.976, 15.944], [-11.781, -4.38, 17.072], [-13.986, -3.061, 15.931], [-15.804, -7.54, 17.012], [-11.939, -7.582, 17.06], [-16.11, -4.67, 17.073], [-16.151, -10.544, 17.065], [-13.895, -9.144, 15.865], [-18.606, -7.565, 17.098], [-18.971, -10.55, 17.028], [-15.964, -13.55, 17.019], [-20.898, -8.969, 15.877], [-14.626, -5.74, 18.995], [-11.871, -5.936, 19.323], [-16.095, -3.094, 19.32], [-16.694, -8.052, 19.433], [-13.764, -8.283, 19.01], [-17.682, -5.618, 19.259], [-18.387, -10.239, 19.523], [-15.389, -10.491, 19.476], [-19.612, -7.747, 19.408], [-13.334, -3.362, 18.964], [-17.23, -12.605, 19.288], [-21.163, -9.932, 18.951], [-13.446, -5.165, 21.68], [-10.544, -5.417, 21.68], [-14.607, -2.65, 21.68], [-15.188, -7.429, 21.68], [-12.286, -7.681, 21.68], [-16.348, -4.914, 21.68], [-16.929, -9.693, 21.68], [-14.027, -9.944, 21.68], [-18.09, -7.178, 21.68], [-18.67, -11.957, 21.68], [-15.768, -12.208, 21.68], [-19.831, -9.441, 21.68], [-14.994, -5.836, 23.993], [-12.092, -6.087, 23.993], [-16.155, -3.32, 23.993], [-16.735, -8.1, 23.993], [-13.833, -8.351, 23.993], [-17.896, -5.584, 23.993], [-18.477, -10.364, 23.993], [-15.575, -10.615, 23.993], [-19.637, -7.848, 23.993], [-13.253, -3.572, 23.993], [-17.316, -12.879, 23.993], [-21.379, -10.112, 23.993]]}, "notes_on_the_results": {"known_limit": "The work to part is the strained film's, while the metal's surface energy is the unstrained one. The contact angle, the cap on the work of adhesion and any interface energy therefore mix the two, and may be biased where the strain changes the film's area by over 5%, as it does in this cell. The size of that bias wasn't calculated. ", "warnings": ["The first layer's atoms have moved sideways against one another by 1.0 Å in rms, so that layer has turned or rearranged under the rest of the film, and the results are for that structure. In PET-MAD this placing takes 4.00 J/m² to part, against a median of 4.00 for all 16."]}, "run_times": ["search of a film's placings with PET-MAD (120 atoms): 107 s on 16 vCPUs (AMD EPYC).", "r²SCAN+rVV10 relaxation of a slab, 6 runs (48 to 120 atoms): 43 to 1,010 s each on 16 vCPUs (AMD EPYC)."]}